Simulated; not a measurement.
{"formula": "NH4AgWS4", "space_group": "I-4", "property": "spin–orbit splittings at the band edges", "method": {"name": "r²SCAN with spin–orbit coupling", "program": "dft", "known_error": "In our tests on 11 semiconductors with no atom heavier than tellurium, r²SCAN's split-off energies were typically 5% under the measured ones (in Carrier and Wei, arXiv:cond-mat/0403409), while its gaps are usually too narrow, and its spin splittings have had only one test against measurement (Sakano et al., arXiv:1205.3005)."}, "notes": ["The bands, and so the gap, were made self-consistent with spin–orbit coupling, with no atom moved.", "Coordinates of k are in the reciprocal axes of the conventional cell.", "The remaining notes are on the crystal's structure and ground state.", "r²SCAN+rVV10 puts Cu's and Ag's filled d levels too high, so such a compound's gap is typically 0.6 to 1.1 eV too narrow, and can close."], "values": {"r²SCAN_gap_without_the_coupling_eV": 1.85, "r²SCAN_gap_with_the_coupling_eV": 1.83, "valence_top_at": "near k = (0.46, 0.17, 0.51)", "conduction_bottom_at": "zone-boundary point k = (1, 0, 0)", "valence_spin_splitting_meV": 13, "conduction_spin_splitting_meV": 0, "conduction_spin_splitting_coefficient_α_eV_Å": 0.11}, "structure": {"cell": {"a": 7.914, "c": 5.829}, "sites": [["Ag", "2a", 0, 0, 0], ["W", "2b", 0, 0, 0.5], ["N", "2c", 0, 0.5, 0.25], ["H", "8g", 0.0442, 0.4024, 0.3496], ["S", "8g", 0.1219, 0.7992, 0.7062]], "relaxed_in": "r²SCAN+rVV10", "starting_structure": "a calculated one from the Materials Project"}, "ground_state": {"method": "r²SCAN+rVV10", "program": "dft", "energy_above_hull_meV_per_atom": 28, "magnetic_order": "none"}, "notes_on_the_results": {"notes": ["Without the coupling, neither edge is a threefold level that lies clear of the other bands, so no split-off energy is given.", "Spins at the valence edge: the band's two branches lie 13 meV apart. The edge lies 0.137 Å⁻¹ from the zone-boundary point k = (0.5, 0, 0.5), where time reversal makes them meet, and 9.2 meV higher than the band there. The mean of the two branches is higher at the edge too, and without the coupling the edge already lies 0.13 Å⁻¹ from that point. So it has been moved by something besides the splitting, and no linear coefficient describes it. Close to that point the band's branches part by 2αk, with α of 0.06 eV Å roughly along [0 3 2], under 0.05 roughly along [2 −1 3], and next to nothing at right angles to both, which doesn't count as the edge's.", "Spins at the conduction edge: the band's two branches lie within 1 meV of each other. Near the zone-boundary point k = (1, 0, 0) they part by 2αk, with a linear coefficient α of 0.11 eV Å across [0 0 1] and next to nothing along it. The spins turn the opposite way to k as k goes round the point, in Dresselhaus's pattern. Their component along any one axis makes up at most 50% of their squared length, with each direction of k weighted by its splitting squared. Rashba's pattern makes up 0% of the spins' squared length, with the same weights."]}, "run_times": {"this_property": ["r²SCAN single point, 2 runs (11 atoms): 10 s (45 k-points) and 24 s (256 k-points) on 4 vCPUs (AMD EPYC).", "r²SCAN single point with band energies, 4 runs (11 atoms, 45 k-points): from 7 s (bands at 17 k-points) to 24 s (bands at 60 k-points) on 4 vCPUs (AMD EPYC), summing to 58 s.", "r²SCAN+SOC single point with band energies (11 atoms, 45 k-points, with a search for the band edges over many further k-points): 23 s on 16 vCPUs (AMD EPYC).", "Together these used 12 vCPU-minutes."]}}